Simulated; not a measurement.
{"formula": "BiSiTe3", "space_group": "R-3", "property": "point defect", "of": {"defect": "As on Te's site"}, "method": {"name": "HSE06 supercell at one k-point, with the atoms held where r²SCAN+rVV10 left them after a search in PBEsol, and corrected for its size", "program": "VASP 6.6.1, with our DFT code for the band gap and the permittivities, and pydefect 0.10.1 for the correction"}, "notes": ["Charges from +1 to −1 were calculated, in a supercell of 50 atoms whose images lie 11.1 Å apart. There, at one mean-value k-point, away from Γ, VASP relaxed eight defect structures with PBEsol, and then, with r²SCAN+rVV10, the best at each charge that the defect held. A relaxation stops, often at its first step in the second functional, once it is predicted to gain under 4 meV more in the first or 8 meV in the second, and that gain is counted. One that runs out of steps may have up to 50 meV left. The size correction (after Kumagai and Oba) uses a static permittivity of 10 to 33 by axis.", "Only the nearest neighbours are listed, so longer bonds may be left out.", "A shallow level's depth isn't the hybrid's own, since the model takes its mass and permittivity from the study in r²SCAN.", "The remaining notes are on the crystal's structure and ground state.", "The ground state's two gaps alone don't show whether spin–orbit coupling has inverted the bands.", "Without spin–orbit coupling, the gap in r²SCAN+rVV10 of a compound of Pb, Bi or Po can be far wider than the real one, as it is in PbTe and Bi₂Te₃.", "With spin–orbit coupling a gap in r²SCAN+rVV10 is usually too narrow, unless the bands are inverted, so it needn't be nearer the real one than the gap without."], "structure": {"cell": {"a": 7.302, "c": 21.84}, "sites": [["Bi", "6c", 0, 0, 0.1671], ["Si", "6c", 0, 0, 0.4471], ["Te", "18f", 0.002, 0.3272, 0.591]], "relaxed_in": "r²SCAN+rVV10", "starting_structure": "a calculated one from the Open Quantum Materials Database"}, "values": {"host_band_gap_eV": 1.24, "stable_charges": [0, -1], "transition_levels": [{"charges": "0/-1", "above_valence_band_eV": 0.02, "below_conduction_band_eV": 1.22, "kind": "shallow acceptor"}]}, "ground_state": {"method": "r²SCAN+rVV10", "program": "our DFT code", "energy_above_hull_meV_per_atom": 0, "magnetic_order": "none"}, "notes_on_the_results": {"notes": ["VASP then ran HSE06 on two of the defect's structures and on the perfect cell, with the atoms held. Those are the states that were stable in r²SCAN or might become so, and the hybrid hasn't tested any other charge. The valence-band top is the perfect cell's highest level, moved by r²SCAN's step from its k-point to the true top, and the gap of 1.2 eV is HSE06's by our DFT code. These values leave out spin–orbit coupling, which narrows the ground state's gap by 0.73 eV.", "As the Fermi level rises through the gap, the defect's charge goes from 0 to −1. (0/−1) is shallow: no deeper state of its hole was found, and a hydrogen-like model with a calculated band mass of 0.67 free-electron masses binds it by roughly 0.019 eV. No positive state was found to be stable in the gap.", "Counting from the valence-band top, the study from r²SCAN+rVV10's energies, in the same gap, has (0/−1) shallow, about 0.019 eV from the valence-band top by a hydrogen-like model.", "At a charge of −1, it has 1 Si at 2.35 Å and 1 Bi at 2.85 Å, where Te had 1 Si at 2.52 Å."], "on_the_method": {"known_error": "Only two deep acceptors' levels were checked, which were 0.06 and 0.13 eV deeper than measured."}}, "run_times": {"this_property": ["Our DFT code, r²SCAN single point, 2 runs (10 atoms): 7 s (32 k-points) and 12 s (5×5×5 k-mesh) on 4 vCPUs (AMD EPYC).", "Our DFT code, r²SCAN single point with band energies, 3 runs (10 atoms): from 7 s (32 k-points, bands at 4 k-points) to 21 s (32 k-points, bands at 51 k-points) on 4 vCPUs (AMD EPYC), summing to 38 s.", "Our DFT code, HSE06 single point with band energies (10 atoms, 4×4×4 k-mesh, bands at 2 k-points): 1.7 min on 16 vCPUs (AMD EPYC).", "Our DFT code, r²SCAN DFPT Γ-point phonons, permittivity and Born charges with their ground state (10 atoms, 81 k-points, further k-points of its own for the field's response): 97 s on 16 vCPUs (AMD EPYC).", "pydefect, finite-size charge corrections, 8 runs: 2 s each on 4 vCPUs (AMD EPYC), summing to 16 s.", "Its runs, timed or not, include those on the perfect crystal, and the semilocal search for the defect's structures."]}}